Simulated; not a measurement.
{"film": "Mo", "face": "Mo(321)", "precursor": "MoCp(CO)2(NO)", "co_reactants": ["NH3"], "abbreviations": {"CpH": "cyclopentadiene, C5H6", "Cp": "cyclopentadienyl, C5H5"}, "about": "A calculated cycle of thermal atomic layer deposition (ALD), in growth on one face of the film itself, so it says nothing of nucleation on another material. Its values are calculated, and use a measurement only where they say so. The precursor and the process may never have been tried, and volatility wasn't calculated. * marks an adsorbed species, (g) a gas and (s) a solid. Formulas show which atoms are joined, and no multiple bonds.", "caveat": "In rev-vdW-DF2's tests of this slab with Cl, CO and an adatom, a finer k-mesh than the energies' moved an energy of adsorption by up to 0.02 eV (0.9%), a wider cell (where the site was the same) by 0.010 eV (0.5%), and more held layers by 0.007 eV (0.4%), where the percentages are of those energies' mean size.", "series": ["Thermal ALD on Mo(321) with NH3, in which the metal's precursor changes", "Thermal ALD on Mo(321) from MoCp(CO)2(NO), in which the co-reactant changes", "Thermal ALD from MoCp(CO)2(NO) and NH3, in which the film or its face changes"], "conditions": "MoCp(CO)2(NO) at 10 Pa for 2 s, then NH3 at 100 Pa for 10 s, each followed by 5 s in vacuum.", "method": {"slab": "The slab was cut from the crystal at rev-vdW-DF2's lattice (a = 3.149 Å), and is 8.2 Å thick, with its lowest 45% of atoms held. It has narrow (110) terraces, between close-packed steps.", "dft": "Plane-wave PAW DFT in our DFT code. Each adsorbed fragment and each step was calculated alone on a slab about 11 to 14 Å wide. Learned potentials proposed poses and paths, and rev-vdW-DF2 gave the structures and the adsorbates' harmonic vibrations. r²SCAN+rVV10, optB88-vdW and RPBE are single points on those. optB88-vdW is close kin to rev-vdW-DF2, so their agreement shows little. RPBE has no dispersion, and can leave a molecule unbound on those structures, which acts as a false barrier to its landing, so its kinetics means little for bulky precursors.", "network": "The steps were listed by rule: the loss of each ligand, the scissions of small fragments, chosen transfers of H and of ligands, and the ways to volatile products. A step outside that list may be faster. A metal complex or silane that any of our cycles doses is taken only in the pose in which it lands, even where a step makes it on the face. Some have a form that is lower by 0.2 to about 2 eV, so such a step can be far too slow. A larger ligand breaks down only by the one or two routes that a rough search with the learned potential PET-MAD found easiest, and takes H in one order. That choice matters: for one Ru precursor, adding other cycles' carbon fragments cut the growth 7 to 600 times, and the precursor's own deposition thousands of times.", "rates": "Harmonic transition-state theory, on the adsorbates' own modes less a saddle's lowest, with those under 50 cm⁻¹ raised to that, and ideal gases with their full entropy. There's no tunnelling, and equivalent paths count once. Diffusion and a molecule's landing in its adsorbed state are assumed to have no barrier. An atom joins or leaves a solid, with no barrier, as a bare adatom. On a flat face a lone one usually lies well above the solid, so the last ligand may leave more easily at a real step or island. A metal atom can also do so with one of the face's O, as at a kink, and in a further run with one halogen. Either can give etching, which may or may not be real. Where DFT's layers of a compound film's own elements, or of Al or Zn, gather into islands, atoms also pass straight between those and the solids, which can speed etching as well as growth, though a step's values are a lone adatom's. Other atoms first have to leave theirs.", "simulation": "Our own mean-field rate equations, with 15 sites a nm² and nothing fitted to measurements, ran from the clean face for up to 100 cycles. Residues can go on building up for thousands, so even a growth that isn't marked as still changing may later fall, or stop. By-products never return, one with a metal, Si or B but no C or H leaves no faster than its vapour pressure in that functional allows (where it isn't also a reactant, and the calculated solids and 100 Pa of O2 can make it up; RPBE's is often many powers of ten above the others', and can give false etching), and the face keeps its structure. In a cycle, residues stay on top and block the face, and a solid that their chemical potentials favour is only noted. The precursor was also run by itself, on the steps that all its cycles on this face share, and once more with its metal's carbides, nitrides, oxides and phosphides free to grow and one atomic layer of the film within reach. Any carbon of its own can also become graphite, with no barrier, in a third such run, and in no other. In those three its own O, and its N except on a nitride, are crowded as its other fragments are. No other solid has a surface of its own, so the model can miss the growth of an oxide that ends a real window. The cycles ended sooner only where they repeated exactly, or were very slow to integrate. Any others are marked as still changing if their deposit varied by over 5% plus 0.005 atoms a nm² in the last 30, unless they swing. A swing's mean can depend on the time steps. Bare foreign adatoms that are under 1e-20 a site name no solid, unless the face also holds islands of them, or bare carbon chains.", "crowding": "A fragment's binding weakens as in DFT's layers of it, or of one with the same two or more atoms other than H, and steeply beyond the densest, which a small cell can make too sharp for a large ligand. Any other, and NH3, is raised by the layer's spreading pressure times its van der Waals footprint, and if it's volatile by at most its binding. Any attraction in DFT's layers is left out, unless single atoms gather into islands. A gas with a calculated vapour pressure counts as volatile above 1e-4 Pa, a sharp switch that can itself start or stop the growth. Only this cycle's own layers lend their curves, so another cycle on this face may crowd the same fragment differently. A molecule that may lie on top of the layer takes almost no room, so one that evaporates slowly can pile up past a layer. A metal complex's saddle is raised as its reactants are, and any other by the mean of its two sides. There are no hydrogen bonds between unlike species, so NH3 and H2O are hindered too much. In 5678 of our rev-vdW-DF2 calculations of a fragment or a saddle in a layer of another, made after this rule was chosen, the mean rise was 0.52 eV, and 0.80 eV by this rule, whose mean error was 0.50 eV (77% of the rises' mean size). 40% of those layers were of O, CO, Cl or F, and 75% on pure metals. A full layer can jam, since a step's products need their whole size in it, which can give a false lack of growth. Growth can be very sensitive to those sizes: making one residue 7% smaller cut one cycle's a hundredfold, and giving fragments that differ only in H their own sizes, in place of one, moved some onsets by over 200 K, in several functionals alike. The model also assumes that H crowds only H, that bare metal atoms crowd only each other, that a co-reactant's own O, N, halogen, Si, B, Al or Zn species crowd only each other (but for O beside a halide or oxide precursor), and that all the rest crowd each other. In DFT's layers those groups do crowd each other. The assumption stands in for a real layer's defects and for reactions on top of it, so the groups' amounts can add up to more than a real face holds. One further run has a single group. Where a layer was calculated in two cells, and its lone fragment binds more strongly in the wider one than in the narrower, that gain is left out, as is any smaller repulsion."}, "checks_against_measurements": ["This model missed our pass mark against published processes (70% of each outcome right, and temperatures within 50 K, better than guessing their median and 75% in order). So did an earlier version, whose cases guided its changes. It ran at its own doses, on flat faces, and is fitted to no case, but wasn't built blind to any. Growth counted, self-limited or not, at any temperature that the paper tried, unless one foreign solid stayed favoured. The figures are rev-vdW-DF2's. Its new cases are too few for a pass. Of 6 processes that grew the metal, it grew it in 3, but all of those are just old cases with one more dose. In 6 that grew an oxide or a nitride, it grew no metal, but nothing else either. For 7 precursors, its temperatures of decomposition were a mean 219 K from the published ones (42% of the absolute temperature; +162 K with its sign), or 120 K (23%; +40 K) if their carbon can become graphite, against 85 K for guessing their median. Many of the published ones are only upper bounds, and one is disputed. On the old cases, which are no test of the changes, it grew the metal in 19 of the 24 that did (RPBE in 4, and rev-vdW-DF2 in 2 if every adsorbate crowds every other), and wrongly in 3 of the 11 that didn't. It was off by 78 K (16%; +58 K) in 18 lowest reported temperatures of growth, against 47 K for guessing, and by 267 K (50%; +255 K) in 8 of decomposition, or 126 K (24%; +37 K) with graphite, against 86 K. Temperatures outside 50 to 650 °C count as those ends, and without graphite 9 of the 15 precursors didn't decompose below 650 °C. Most of the processes that grew the metal burn the ligands of Ru, Rh or Ir, and none confirms the model's growth from a chloride, or of a silicide or an aluminide.", "Against the tabulated enthalpies of 26 whole reactions of 12 precursors (halides, carbonyls and RuO₄), for each molecule of precursor, the mean absolute error was 1.57 eV (47% of the mean size) in rev-vdW-DF2, 1.59 (47%) in r²SCAN+rVV10, 1.94 (57%) in optB88-vdW and 1.76 (52%) in RPBE. Every one was too far uphill in every method, so the methods' spread doesn't show this error. VASP repeated three of them in all but RPBE, and was a further 0.05 to 0.36 eV uphill (2% to 13% of the error). In rev-vdW-DF2, 93 differences between them of over 0.3 eV (5.1 on average) were 15% off, and 95% had the right sign. So rev-vdW-DF2 missed our pass mark (0.5 eV and 15%). For 3 that burn two precursors' ligands, the mean absolute error was 5.53 eV (8.9% of the mean size) in rev-vdW-DF2, 4.46 (7.1%) in r²SCAN+rVV10, 5.67 (9.1%) in optB88-vdW and 4.88 (7.8%) in RPBE. So rev-vdW-DF2 missed our pass mark (the same).", "Against 15 barriers of small molecules on Ru, Rh, Ir and NiAl, derived from measurements (three are those of functionals that match molecular beams, one of them RPBE), the mean absolute error was 0.41 eV (46% of the mean size) in rev-vdW-DF2, 0.50 (55%) in r²SCAN+rVV10, 0.35 (39%) in optB88-vdW and 0.16 (18%) in RPBE. On average rev-vdW-DF2 put the 7 from the gas 0.56 eV (77%) too low, the 5 splittings on the surface 0.29 eV (31%) too low and the 3 recombinations 0.28 eV (22%) too high. In rev-vdW-DF2, 29 differences between them of over 0.2 eV (0.87 on average) were 58% off, and 86% had the right sign. So rev-vdW-DF2 missed our pass mark (0.2 eV and 25%, with differences under 50% off and 85% right in sign). RPBE met it. Trends between faces are barely tested. No measured case had a halogen, a precursor or a large ligand, or was on Mo or a silicide.", "Against 9 binding energies of H, O and small molecules on Ru, Rh and Ir, derived from measurements, the mean absolute error was 0.33 eV (29% of the mean size) in rev-vdW-DF2, 0.49 (43%) in r²SCAN+rVV10, 0.33 (29%) in optB88-vdW and 0.29 (25%) in RPBE. In rev-vdW-DF2, all of them were too strong. RPBE's error is mostly that of NH₃ and two alkanes, which it binds too weakly or not at all. In rev-vdW-DF2, 7 differences between them of over 0.2 eV (0.61 on average) were 25% off, and 100% had the right sign. So rev-vdW-DF2 missed our pass mark (0.2 eV and 25%, with differences under 50% off and 85% right in sign). Trends between faces are barely tested. No measured case had a halogen, a precursor or a large ligand, or was on Mo or a compound."], "this_network": {"fragments": 73, "steps": {"with a saddle": 111, "with no saddle on their lowest proposed path": 3, "with an estimated top": 3}, "layers": 18}, "how_steps_are_given": "Each functional's list is the reaction energy and the barrier (electronic, in eV), and log10 of the rate constant per second at 200, 300 and 400 °C. All are for the bare face, and count from reactants that lie apart, so crowding changes them. A rate is the constant times each reactant's coverage, and a landing's is for one site at its dose's pressure. The bonds and the prefactor are rev-vdW-DF2's, and the prefactor goes with the electronic barrier at 300 °C. The lists of fastest steps rank only scissions, chosen transfers and desorption, and not additions or most other reverse steps, which may be faster.", "cycle": {"simulation": "rev-vdW-DF2's at 450 °C", "outcome": "self-limited growth, with solid C favoured", "its last cycle's balance for each Mo atom, to two figures, without traces but with side reactions, which an endless supply of gas can make huge": "MoCp(CO)2(NO)(g) + 6800 NH3(g) → Mo(s) + 4 HCN(g) + 3 CO(g) + 10000 H2(g) + 3400 N2(g)", "route": "One closed route along that cycle's net flows, for one unit of Mo. Others run beside it, so its net reaction needn't be the balance.", "net": {"reaction": "MoCp(CO)2(NO)(g) + 3 NH3(g) → Mo(s) + 4 HCN(g) + 3 CO(g) + 5 H2(g)", "electronic energy, and free energy at 200, 300 and 400 °C with each gas at 1 bar, in eV": {"rev-vdW-DF2": [9.32, 2.56, 1.43, 0.3], "r²SCAN+rVV10": [10.12, 3.35, 2.23, 1.1], "optB88-vdW": [8.86, 2.1, 0.97, -0.16], "RPBE": [8.47, 1.7, 0.58, -0.55]}, "agreement": "The functionals agree on the sign at 300 °C, where they differ by up to 1.65 eV, or 127% of its mean size.", "by_other_methods": {"about": "Enthalpy at 298 K, partly from measurement. The gases and the solid's free atoms are in each method, in Gaussians, with rev-vdW-DF2's vibrations. The atoms condense by their elements' measured enthalpies of sublimation (CRC Handbook, 2000), and a compound forms from its elements in rev-vdW-DF2. It has no spin–orbit coupling, whose lowering of a heavy atom would put deposition further downhill. No rate or simulation uses it. Against the tabulated enthalpies of 12 reductions of gaseous halides and oxides by H₂, the mean absolute error was 0.46 eV (20% of the mean size) in ωB97M-V, 0.55 (23%) in ωB97M(2) and 0.35 (15%) in CCSD(T). So ωB97M-V missed our pass mark (0.5 eV and 15%). On the 26 reactions by which the slabs' methods were checked, the mean absolute error was 0.72 eV (21% of the mean size) in ωB97M-V, 0.85 (25%) in ωB97M(2) and 0.32 (9.4%) in CCSD(T). On the 3 that burn ligands, the mean absolute error was 1.68 eV (2.7% of the mean size) in ωB97M-V, 1.68 (2.7%) in ωB97M(2) and 0.32 (2.1%) in CCSD(T) (on the 1 that gave a value). No scored case had Rh or Ir.", "enthalpy_at_25_°C_eV": {"CCSD(T)": 5.57, "ωB97M-V": 5.42, "ωB97M(2)": 6.23}}}, "doses": [{"dose": "MoCp(CO)2(NO)", "sum": "MoCp(CO)2(NO)(g) → Mo(s) + 3 CO(g) + 5/2 H2(g) + 2 C2* + N*", "steps": [{"step": "MoCp(CO)2(NO)(g) → MoCp(CO)2(NO)*", "rev-vdW-DF2": [-6.31, 0.0, 3.7, 3.7, 3.6], "r²SCAN+rVV10": [-7.08, 0.0, 3.7, 3.7, 3.6], "optB88-vdW": [-6.07, 0.0, 3.7, 3.7, 3.6], "RPBE": [-3.28, 0.0, 3.7, 3.7, 3.6]}, {"step": "MoCp(CO)2(NO)* → MoCp(CO)(NO)* + CO*", "rev-vdW-DF2": [-0.23, 0.49, 8.0, 8.9, 9.5], "r²SCAN+rVV10": [-0.27, 0.58, 7.1, 8.1, 8.9], "optB88-vdW": [-0.18, 0.49, 8.0, 8.9, 9.6], "RPBE": [-0.33, 0.47, 8.2, 9.1, 9.7], "bonds_at_the_saddle": "Mo–C 2.65 Å", "log10_prefactor": 13.2}, {"step": "MoCp(CO)(NO)* → MoCp(CO)* + NO*", "rev-vdW-DF2": [-0.29, 0.48, 8.0, 8.9, 9.5], "r²SCAN+rVV10": [-0.33, 0.46, 8.2, 9.0, 9.6], "optB88-vdW": [-0.28, 0.46, 8.2, 9.0, 9.6], "RPBE": [-0.56, 0.34, 9.4, 10.1, 10.5], "bonds_at_the_saddle": "Mo–N 2.73 Å", "log10_prefactor": 13.1}, {"step": "MoCp(CO)* → Mo(Cp)* + CO*", "rev-vdW-DF2": [0.47, 0.77, 6.1, 7.2, 8.0], "r²SCAN+rVV10": [0.53, 0.83, 5.4, 6.6, 7.5], "optB88-vdW": [0.65, 0.95, 4.2, 5.6, 6.7], "RPBE": [0.91, 1.31, 0.3, 2.4, 3.9], "bonds_at_the_saddle": "Mo–C 2.83 Å", "log10_prefactor": 13.9}, {"step": "Mo(Cp)* → Mo(cyclo[CCHCHCHCH])* + H*", "rev-vdW-DF2": [-0.52, 0.48, 9.5, 10.2, 10.7], "r²SCAN+rVV10": [-0.58, 0.54, 8.8, 9.7, 10.2], "optB88-vdW": [-0.55, 0.51, 9.2, 9.9, 10.5], "RPBE": [-0.54, 0.54, 8.9, 9.7, 10.3], "bonds_at_the_saddle": "C–H 1.61 Å", "log10_prefactor": 14.4}, {"step": "Mo(cyclo[CCHCHCHCH])* → Mo* + cyclo[CCHCHCHCH]*", "rev-vdW-DF2": [0.09, 0.52, 6.5, 7.6, 8.4], "r²SCAN+rVV10": [0.08, 0.54, 6.3, 7.5, 8.3], "optB88-vdW": [-0.08, 0.36, 8.2, 9.0, 9.6], "RPBE": [-0.39, 0.11, 10.9, 11.3, 11.5], "bonds_at_the_saddle": "Mo–C 2.69 Å", "log10_prefactor": 12.2}, {"step": "cyclo[CCHCHCHCH]* → CHCHCHCHC*", "rev-vdW-DF2": [-0.5, 1.06, 3.4, 5.1, 6.3], "r²SCAN+rVV10": [-0.57, 1.11, 2.9, 4.7, 6.0], "optB88-vdW": [-0.32, 1.24, 1.4, 3.5, 4.9], "RPBE": [0.07, 1.59, -2.3, 0.4, 2.3], "bonds_at_the_saddle": "C–C 1.92 Å", "log10_prefactor": 14.4}, {"step": "CHCHCHCHC* → CHCHC* + C2H2*", "rev-vdW-DF2": [-0.55, 0.79, 5.2, 6.6, 7.6], "r²SCAN+rVV10": [-0.65, 0.81, 5.0, 6.4, 7.4], "optB88-vdW": [-0.61, 0.78, 5.3, 6.7, 7.6], "RPBE": [-0.88, 0.73, 5.9, 7.2, 8.1], "bonds_at_the_saddle": "C–C 1.94 Å", "log10_prefactor": 13.6}, {"step": "CHCHC* → CHC* + CH*", "rev-vdW-DF2": [-0.34, 0.89, 4.5, 6.1, 7.2], "r²SCAN+rVV10": [-0.42, 0.95, 3.9, 5.5, 6.7], "optB88-vdW": [-0.24, 1.05, 2.9, 4.7, 6.0], "RPBE": [-0.14, 1.14, 2.0, 3.9, 5.4], "bonds_at_the_saddle": "C–C 1.87 Å", "log10_prefactor": 13.9}, {"step": "C2H2* → CHC* + H*", "rev-vdW-DF2": [-0.31, 0.71, 7.3, 8.4, 9.2], "r²SCAN+rVV10": [-0.37, 0.75, 6.9, 8.1, 8.9], "optB88-vdW": [-0.28, 0.79, 6.4, 7.7, 8.6], "RPBE": [-0.19, 0.89, 5.4, 6.8, 7.9], "bonds_at_the_saddle": "C–H 1.55 Å", "log10_prefactor": 14.6}, {"step": "CHC* → C2* + H*", "times": "2", "rev-vdW-DF2": [-0.21, 0.73, 6.6, 7.7, 8.6], "r²SCAN+rVV10": [-0.31, 0.73, 6.5, 7.7, 8.5], "optB88-vdW": [-0.24, 0.76, 6.2, 7.4, 8.3], "RPBE": [-0.24, 0.77, 6.1, 7.3, 8.2], "bonds_at_the_saddle": "C–H 1.43 Å", "log10_prefactor": 14.1}, {"step": "NO* → N* + O*", "note": "Its lowest proposed path had no saddle. Any further barrier is the height of a pose on that path over the lowest one.", "rev-vdW-DF2": [-3.27, 0.0, 13.0, 13.1, 13.1], "r²SCAN+rVV10": [-3.51, 0.0, 13.0, 13.1, 13.1], "optB88-vdW": [-3.3, 0.0, 13.0, 13.1, 13.1], "RPBE": [-3.1, 0.0, 12.9, 12.9, 12.9], "log10_prefactor": 13.1}, {"step": "CH* → C* + H*", "rev-vdW-DF2": [-0.18, 0.76, 6.0, 7.2, 8.1], "r²SCAN+rVV10": [-0.26, 0.78, 5.8, 7.1, 8.0], "optB88-vdW": [-0.19, 0.8, 5.6, 6.9, 7.9], "RPBE": [-0.2, 0.76, 6.0, 7.2, 8.1], "bonds_at_the_saddle": "C–H 1.55 Å", "log10_prefactor": 13.9}, {"step": "C* + O* → CO*", "rev-vdW-DF2": [1.35, 1.9, -6.9, -3.4, -0.9], "r²SCAN+rVV10": [1.5, 2.06, -8.6, -4.8, -2.1], "optB88-vdW": [1.36, 1.9, -6.9, -3.4, -0.9], "RPBE": [1.21, 1.83, -6.2, -2.8, -0.4], "bonds_at_the_saddle": "C–O 1.81 Å", "log10_prefactor": 13.3}, {"step": "CO* → CO(g)", "times": "3", "rev-vdW-DF2": [2.23, 2.23, -7.3, -3.2, -0.4], "r²SCAN+rVV10": [2.42, 2.42, -9.3, -4.9, -1.8], "optB88-vdW": [2.12, 2.12, -6.1, -2.3, 0.4], "RPBE": [1.59, 1.59, -0.5, 2.4, 4.4], "log10_prefactor": 16.4}, {"step": "2 H* → H2*", "times": "5/2", "rev-vdW-DF2": [1.09, 1.13, 1.6, 3.8, 5.3], "r²SCAN+rVV10": [1.22, 1.23, 0.1, 2.6, 4.3], "optB88-vdW": [1.1, 1.15, 1.4, 3.6, 5.1], "RPBE": [1.1, 1.13, 1.5, 3.7, 5.2], "bonds_at_the_saddle": "H–H 1.11 Å", "log10_prefactor": 13.7}, {"step": "H2* → H2(g)", "times": "5/2", "rev-vdW-DF2": [0.44, 0.44, 10.3, 11.0, 11.5], "r²SCAN+rVV10": [0.57, 0.57, 8.9, 9.9, 10.5], "optB88-vdW": [0.41, 0.41, 10.6, 11.3, 11.8], "RPBE": [0.27, 0.27, 12.1, 12.5, 12.8], "log10_prefactor": 14.9}, {"step": "Mo* → Mo(s)", "reaction_energy_eV": {"rev-vdW-DF2": -0.52, "r²SCAN+rVV10": -0.58, "optB88-vdW": -0.5, "RPBE": -0.5}}]}, {"dose": "NH3", "sum": "3 NH3(g) + 2 C2* + N* → 4 HCN(g) + 5/2 H2(g)", "steps": [{"step": "NH3(g) → NH3*", "times": "3", "rev-vdW-DF2": [-1.19, 0.0, 5.3, 5.2, 5.2], "r²SCAN+rVV10": [-1.3, 0.0, 5.3, 5.2, 5.2], "optB88-vdW": [-1.19, 0.0, 5.3, 5.2, 5.2], "RPBE": [-0.76, 0.0, 5.3, 5.2, 5.2]}, {"step": "C2* → 2 C*", "times": "2", "rev-vdW-DF2": [0.3, 1.63, -3.6, -0.7, 1.4], "r²SCAN+rVV10": [0.34, 1.74, -4.8, -1.6, 0.6], "optB88-vdW": [0.32, 1.66, -3.9, -0.9, 1.2], "RPBE": [0.36, 1.64, -3.7, -0.7, 1.4], "bonds_at_the_saddle": "C–C 1.97 Å", "log10_prefactor": 13.6}, {"step": "NH3* → NH2* + H*", "times": "3", "rev-vdW-DF2": [-1.3, 0.65, 6.8, 7.7, 8.4], "r²SCAN+rVV10": [-1.47, 0.62, 7.0, 7.9, 8.5], "optB88-vdW": [-1.31, 0.68, 6.4, 7.4, 8.1], "RPBE": [-1.24, 0.74, 5.8, 6.9, 7.6], "bonds_at_the_saddle": "N–H 1.37 Å", "log10_prefactor": 13.4}, {"step": "NH2* → NH* + H*", "times": "3", "rev-vdW-DF2": [-0.4, 1.03, 3.7, 5.3, 6.4], "r²SCAN+rVV10": [-0.48, 1.09, 3.0, 4.7, 5.9], "optB88-vdW": [-0.38, 1.11, 2.7, 4.5, 5.8], "RPBE": [-0.27, 1.25, 1.3, 3.4, 4.8], "bonds_at_the_saddle": "N–H 1.34 Å", "log10_prefactor": 14.3}, {"step": "NH* → H* + N*", "times": "3", "rev-vdW-DF2": [-0.26, 0.97, 4.3, 5.8, 6.9], "r²SCAN+rVV10": [-0.31, 1.05, 3.4, 5.1, 6.3], "optB88-vdW": [-0.27, 1.03, 3.6, 5.3, 6.5], "RPBE": [-0.29, 1.04, 3.6, 5.2, 6.4], "bonds_at_the_saddle": "N–H 1.43 Å", "log10_prefactor": 14.4}, {"step": "C* + N* → CN*", "times": "4", "rev-vdW-DF2": [0.22, 1.32, -1.1, 1.4, 3.1], "r²SCAN+rVV10": [0.23, 1.45, -2.4, 0.3, 2.2], "optB88-vdW": [0.23, 1.33, -1.1, 1.4, 3.1], "RPBE": [0.24, 1.38, -1.7, 0.9, 2.7], "bonds_at_the_saddle": "C–N 2.05 Å", "log10_prefactor": 13.0}, {"step": "CN* + H* → HCN*", "times": "4", "rev-vdW-DF2": [0.42, 0.97, 2.9, 4.7, 5.9], "r²SCAN+rVV10": [0.51, 1.06, 1.9, 3.9, 5.2], "optB88-vdW": [0.43, 1.03, 2.2, 4.1, 5.4], "RPBE": [0.35, 1.03, 2.2, 4.1, 5.4], "bonds_at_the_saddle": "C–H 1.46 Å", "log10_prefactor": 13.2}, {"step": "HCN* → HCN(g)", "times": "4", "rev-vdW-DF2": [3.2, 3.2, -16.6, -10.7, -6.6], "r²SCAN+rVV10": [3.5, 3.5, -19.8, -13.4, -8.9], "optB88-vdW": [3.05, 3.05, -15.0, -9.4, -5.5], "RPBE": [2.45, 2.45, -8.6, -4.1, -1.0], "log10_prefactor": 17.4}, {"step": "2 H* → H2*", "times": "5/2", "values": "as above"}, {"step": "H2* → H2(g)", "times": "5/2", "values": "as above"}]}]}, "competing_reactions": {"fastest_steps_of_each_reactant_and_ligand": {"MoCp(CO)2(NO)*": [{"step": "MoCp(CO)2(NO)* → MoCp(CO)2* + NO*", "note": "Its top isn't a converged saddle, but is held where a learned potential's was.", "rev-vdW-DF2": [-0.19, 0.59, 8.1, 9.1, 9.9], "r²SCAN+rVV10": [-0.25, 0.64, 7.5, 8.6, 9.5], "optB88-vdW": [-0.11, 0.6, 7.9, 9.0, 9.8], "RPBE": [-0.42, 0.5, 9.0, 9.9, 10.5], "log10_prefactor": 14.3}, {"step": "MoCp(CO)2(NO)* → MoCp(CO)(NO)* + CO*", "values": "as above"}, {"step": "MoCp(CO)2(NO)* → Mo(cyclo[CCHCHCHCH])(CO)2(NO)* + H*", "rev-vdW-DF2": [-0.55, 1.18, 2.0, 3.9, 5.2], "r²SCAN+rVV10": [-0.69, 1.33, 0.4, 2.5, 4.1], "optB88-vdW": [-0.39, 1.32, 0.5, 2.6, 4.2], "RPBE": [-0.39, 1.38, -0.1, 2.1, 3.7], "bonds_at_the_saddle": "C–H 1.51 Å", "log10_prefactor": 14.2}, {"step": "MoCp(CO)2(NO)* → MoCp(CO)2(NO)(g)", "rev-vdW-DF2": [6.31, 6.31, -46.7, -34.9, -26.6], "r²SCAN+rVV10": [7.08, 7.08, -54.8, -41.6, -32.3], "optB88-vdW": [6.07, 6.07, -44.1, -32.7, -24.8], "RPBE": [3.28, 3.28, -14.4, -8.2, -3.9], "log10_prefactor": 20.6}], "NH3*": [{"step": "NH3* + N* → NH2* + NH*", "rev-vdW-DF2": [-1.04, 0.44, 8.8, 9.3, 9.7], "r²SCAN+rVV10": [-1.16, 0.51, 8.0, 8.6, 9.1], "optB88-vdW": [-1.04, 0.46, 8.6, 9.1, 9.6], "RPBE": [-0.95, 0.64, 6.7, 7.6, 8.2], "bonds_at_the_saddle": "N–H 1.26 Å, N–H 1.36 Å", "log10_prefactor": 13.2}, {"step": "NH3* → NH2* + H*", "values": "as above"}, {"step": "NH3* + O* → NH2* + OH*", "rev-vdW-DF2": [-0.52, 0.64, 6.6, 7.5, 8.2], "r²SCAN+rVV10": [-0.62, 0.62, 6.8, 7.7, 8.4], "optB88-vdW": [-0.53, 0.67, 6.3, 7.3, 8.0], "RPBE": [-0.58, 0.61, 7.0, 7.8, 8.5], "bonds_at_the_saddle": "N–H 1.37 Å, H–O 1.25 Å", "log10_prefactor": 13.2}, {"step": "NH3* → NH3(g)", "rev-vdW-DF2": [1.19, 1.19, 3.4, 5.4, 6.7], "r²SCAN+rVV10": [1.3, 1.3, 2.2, 4.4, 5.9], "optB88-vdW": [1.19, 1.19, 3.4, 5.3, 6.7], "RPBE": [0.76, 0.76, 7.9, 9.1, 9.9], "log10_prefactor": 15.8}], "(Cp)*": [{"step": "(Cp)* → cyclo[CCHCHCHCH]* + H*", "rev-vdW-DF2": [-0.28, 0.66, 6.9, 8.0, 8.7], "r²SCAN+rVV10": [-0.35, 0.7, 6.6, 7.7, 8.4], "optB88-vdW": [-0.29, 0.69, 6.7, 7.7, 8.5], "RPBE": [-0.28, 0.68, 6.7, 7.8, 8.6], "bonds_at_the_saddle": "C–H 1.63 Å", "log10_prefactor": 13.8}], "CO*": [{"step": "CO* → C* + O*", "rev-vdW-DF2": [-1.35, 0.55, 7.0, 7.9, 8.6], "r²SCAN+rVV10": [-1.5, 0.56, 6.8, 7.8, 8.5], "optB88-vdW": [-1.36, 0.54, 7.1, 8.0, 8.7], "RPBE": [-1.21, 0.62, 6.2, 7.3, 8.1], "bonds_at_the_saddle": "C–O 1.81 Å", "log10_prefactor": 12.8}, {"step": "CO* → CO(g)", "values": "as above"}], "NO*": [{"step": "NO* → N* + O*", "values": "as above"}, {"step": "NO* → NO(g)", "rev-vdW-DF2": [3.62, 3.62, -21.2, -14.6, -9.9], "r²SCAN+rVV10": [3.75, 3.75, -22.6, -15.7, -10.9], "optB88-vdW": [3.57, 3.57, -20.7, -14.1, -9.6], "RPBE": [2.92, 2.92, -13.7, -8.4, -4.7], "log10_prefactor": 17.3}]}, "the_precursor_alone": {"about": "One dose and purge of the precursor on the clean face at 400 °C, in rev-vdW-DF2's simulation.", "gases_given_off_less_taken_up_per_nm2": {"CO(g)": 8.9, "H2(g)": 7.2, "MoCp(CO)2(NO)(g)": -3.0, "N2(g)": 1.1, "HCN(g)": 0.86}, "left_on_each_nm2": {"C2*": 4.2, "C*": 3.1, "O*": 0.2}, "one_of_its_routes": "MoCp(CO)2(NO)(g) → Mo(s) + 3 CO(g) + 5/2 H2(g) + 1/2 N2(g) + 2 C2*", "steps": [{"step": "MoCp(CO)2(NO)(g) → MoCp(CO)2(NO)*", "values": "as above"}, {"step": "MoCp(CO)2(NO)* → MoCp(CO)(NO)* + CO*", "values": "as above"}, {"step": "MoCp(CO)(NO)* → MoCp(CO)* + NO*", "values": "as above"}, {"step": "MoCp(CO)* → Mo(Cp)* + CO*", "values": "as above"}, {"step": "Mo(Cp)* → Mo(cyclo[CCHCHCHCH])* + H*", "values": "as above"}, {"step": "Mo(cyclo[CCHCHCHCH])* → Mo* + cyclo[CCHCHCHCH]*", "values": "as above"}, {"step": "cyclo[CCHCHCHCH]* → CHCHCHCHC*", "values": "as above"}, {"step": "CHCHCHCHC* → CHCHC* + C2H2*", "values": "as above"}, {"step": "CHCHC* → CHC* + CH*", "values": "as above"}, {"step": "C2H2* → CHC* + H*", "values": "as above"}, {"step": "CHC* → C2* + H*", "times": "2", "values": "as above"}, {"step": "NO* → N* + O*", "values": "as above"}, {"step": "CH* → C* + H*", "values": "as above"}, {"step": "C* + O* → CO*", "values": "as above"}, {"step": "CO* → CO(g)", "times": "3", "values": "as above"}, {"step": "2 H* → H2*", "times": "5/2", "values": "as above"}, {"step": "H2* → H2(g)", "times": "5/2", "values": "as above"}, {"step": "2 N* → N2*", "times": "1/2", "rev-vdW-DF2": [1.49, 1.7, -5.1, -2.0, 0.3], "r²SCAN+rVV10": [1.68, 1.91, -7.3, -3.8, -1.3], "optB88-vdW": [1.53, 1.74, -5.5, -2.3, 0.0], "RPBE": [1.61, 1.84, -6.6, -3.2, -0.8], "bonds_at_the_saddle": "N–N 1.72 Å", "log10_prefactor": 13.0}, {"step": "N2* → N2(g)", "times": "1/2", "rev-vdW-DF2": [1.91, 1.91, -3.3, 0.2, 2.6], "r²SCAN+rVV10": [2.03, 2.03, -4.6, -0.9, 1.7], "optB88-vdW": [1.79, 1.79, -2.1, 1.2, 3.5], "RPBE": [0.99, 0.99, 6.4, 8.2, 9.5], "log10_prefactor": 17.0}, {"step": "Mo* → Mo(s)", "values": "as above"}]}, "by_thermodynamics": {"about": "Each reactant's most favourable overall reaction by itself or with the film, whatever its rate, among the calculated solids and this network's gases, by rev-vdW-DF2's free energy at 300 °C.", "MoCp(CO)2(NO)": {"reaction": "33/2 Mo(s) + MoCp(CO)2(NO)(g) → 7 Mo2C(s) + Mo2N(s) + 3/2 MoO2(s) + 5/2 H2(g)", "electronic energy, and free energy at 200, 300 and 400 °C with each gas at 1 bar, in eV": {"rev-vdW-DF2": [-10.91, -11.78, -11.79, -11.84], "r²SCAN+rVV10": [-10.81, -11.68, -11.7, -11.74], "optB88-vdW": [-10.86, -11.73, -11.75, -11.79], "RPBE": [-6.62, -7.49, -7.5, -7.54]}, "agreement": "The functionals agree on the sign at 300 °C, where they differ by up to 4.29 eV, or 40% of its mean size."}, "NH3": {"reaction": "2 Mo(s) + NH3(g) → Mo2N(s) + 3/2 H2(g)", "electronic energy, and free energy at 200, 300 and 400 °C with each gas at 1 bar, in eV": {"rev-vdW-DF2": [-0.29, -0.78, -0.82, -0.86], "r²SCAN+rVV10": [-0.12, -0.61, -0.64, -0.69], "optB88-vdW": [-0.35, -0.84, -0.88, -0.92], "RPBE": [0.37, -0.12, -0.16, -0.2]}, "agreement": "The functionals agree on the sign at 300 °C, where they differ by up to 0.72 eV, or 115% of its mean size."}}, "decomposition_in_the_gas": {"method": "Single points in Gaussian bases in our DFT code, on PBE0-D3(BJ) structures, for the single steps that a search with the learned potential OrbMol-v2 found likeliest. Saddles have transition-state theory's rates, and bonds that break without one a ceiling, from rejoining at every collision. The rates are for 10 Pa of the vapour in 100 Pa of N2, and are forward ones alone, so less is lost where the products rejoin. Surfaces, chains and routes of several steps aren't counted, and can be far faster. Against 5 measured rates of silanes' and aluminium alkyls' eliminations at high pressure, the rates were off by a mean factor of 18.1 in ωB97M-V, 19.8 in PBE0-D3(BJ) and 86.0 in r²SCAN-D4. As free-energy barriers, in ωB97M-V, 8 differences between them of over 0.2 eV (0.68 on average) were 29% off, and 100% had the right sign. So ωB97M-V missed our pass mark (tenfold, with differences under 50% off and 85% right in sign). No transition metal's rate was checked, nor the slowing at low pressure. These rates aren't in the simulation.", "MoCp(CO)2(NO)": {"fastest_at_400_°C": "MoCp(CO)2(NO) → MoCp(CO)(NO) + CO", "log10 of a ceiling on the calculated channels' forward rate per second at 200, 300 and 400 °C": {"ωB97M-V": [-3.8, 0.0, 2.7], "PBE0-D3(BJ)": [-7.1, -2.7, 0.4], "r²SCAN-D4": [-8.1, -3.5, -0.3], "ωB97M(2)": [-5.1, -1.0, 1.8], "CCSD(T)": [-4.5, -0.5, 2.2]}}, "NH3": {"fastest_at_400_°C": "NH3 → NH2 + H", "log10 of a ceiling on the calculated channels' forward rate per second at 200, 300 and 400 °C": {"ωB97M-V": [-38.2, -29.6, -23.6], "PBE0-D3(BJ)": [-36.8, -28.6, -22.7], "r²SCAN-D4": [-36.3, -28.1, -22.3], "ωB97M(2)": [-38.4, -29.8, -23.8], "CCSD(T)": [-37.9, -29.4, -23.5]}}}}, "simulated_growth": {"about": "Simulated every 25 °C. Growth is the metal's atoms a nm² in the last cycle, and counts from 0.15. It's unlimited, as in chemical vapour deposition, if it's over 30 or if a dose of the precursor by itself still deposits over a quarter as much after 200 to 1,900 s of it, on the shared steps, which lack any traps or routes that this cycle's add. That deposit may then still be changing, by tenfold or more. What one reactant deposits otherwise is named at about that share, and etching is a net loss of the metal. Such rates assume an endless supply of gas. Self-limited growth needn't be saturated, since the cycle may clear the residues that stop a reactant by itself. A window is where growth is self-limited, the metal's share of the deposit is within 9 at.% of the film's, the precursor doesn't go on depositing with its residues, and no foreign solid is named. One is named only if it's favoured at the end of every dose (in unlimited growth, of the precursor's), among the elements and the incomplete set of compounds, nearly all binary, that were calculated. The face also has to hold over one atom a nm² of each of its foreign elements, even if only in whole ligands, so a solid may be favoured within a window too. Of several, the one that gains most for each of its atoms is named, though another may be more stable. All four functionals put every checked deposition from a halide, a carbonyl or RuO4 too far uphill, by about half of its enthalpy's mean size, so a lack of growth, or etching, may be false even where they agree.", "doubt": "In the model all sites are alike, and each fragment and top has the best place that was found, so on this face every site can act as the step's edge, and the terraces have no paths of their own. The precursor's carbon has no sink in the model's main runs, so any that stays shuts the face, and limits the growth by assumption. A lack of deposition by the precursor alone, or a window's upper end, is therefore no sign that it's stable. In the other limit, if its carbon can also become graphite with no barrier, which may be too easy, the precursor alone first goes on depositing at 525 °C in rev-vdW-DF2. Only bare C atoms and chains become graphite, so any other fragments can jam the face, and delay that by over 100 K. Near or below the simulated amounts of C* and N*, DFT's layers rebuild the face or react, so their saturation is unsure, and a real face may go on reacting.", "rev-vdW-DF2": {"outcomes": {"50 to 425 °C": "no growth of Mo, with solid C favoured", "450 to 600 °C": "self-limited growth, with solid C favoured", "625 to 650 °C": "self-limited growth, with solid MoC favoured"}, "°C": [100, 150, 200, 250, 300, 350, 400], "Mo in a cycle": [0, 0, 0, 0, 0.0059, 0.023, 0.082], "Mo from the precursor alone, with no sink for its carbon": [0.0052, 0, 0, 0.0078, 0.018, 0, 0], "Mo from the precursor alone, if its residues can form solids, and its carbon graphite, with no barrier": [0.0062, 0.0081, 0.023, 0, 0, 0, 0], "C left in broken ligands by its first dose": [5.2, 10, 9.6, 9.4, 9.2, 10, 12], "at_400_°C_where_the_cycles_give_no_growth": {"left_on_each_nm2": {"N*": 7.5, "C2*": 6.4, "C*": 1.2}, "most_limiting_step": "HCN* → HCN(g), in the dose and purge of NH3. Its barrier on the bare face is 3.20 eV. Made ten times faster both ways, it raises the growth a few cycles later from 0.082 to 0.29, the most of 22 tried that pile up no residue. Over the last 20 of 200 more cycles the mean growth is 0.29 with that haste, and 0.082 without."}}, "r²SCAN+rVV10": {"outcomes": {"50 to 425 °C": "no growth of Mo, with solid C favoured", "450 to 650 °C": "self-limited growth, with solid C favoured"}, "°C": [100, 150, 200, 250, 300, 350, 400], "Mo in a cycle": [0, 0, 0, 0, 0, 0.017, 0.063], "Mo from the precursor alone, with no sink for its carbon": [0, 0.021, 0, 0, 0, 0.018, 0], "Mo from the precursor alone, if its residues can form solids, and its carbon graphite, with no barrier": [0, 0.028, 0.01, 0.026, 0.014, 0.011, 0.016], "C left in broken ligands by its first dose": [5.7, 7.0, 10, 9.6, 9.5, 9.8, 10], "at_400_°C_where_the_cycles_give_no_growth": {"left_on_each_nm2": {"N*": 7.7, "C2*": 7.0, "C*": 0.36}, "most_limiting_step": "HCN* → HCN(g), in the dose and purge of NH3. Its barrier on the bare face is 3.50 eV. Made ten times faster both ways, it raises the growth a few cycles later from 0.063 to 0.18, the most of 28 tried that pile up no residue. Over the last 20 of 200 more cycles the mean growth is 0.18 with that haste, and 0.063 without."}}, "optB88-vdW": {"outcomes": {"50 to 400 °C": "no growth of Mo, with solid C favoured", "425 to 600 °C": "self-limited growth, with solid C favoured", "625 to 650 °C": "self-limited growth, with solid MoC favoured"}, "°C": [100, 150, 200, 250, 300, 350, 400], "Mo in a cycle": [0.012, 0, 0, 0, 0.011, 0.036, 0.12], "Mo from the precursor alone, with no sink for its carbon": [0.013, 0, 0, 0.0066, 0.013, 0, 0], "Mo from the precursor alone, if its residues can form solids, and its carbon graphite, with no barrier": [0.015, 0, 0, 0.021, 0.0089, 0.035, 0.03], "C left in broken ligands by its first dose": [5.7, 10, 9.4, 9.4, 8.9, 9.7, 11], "at_400_°C_where_the_cycles_give_no_growth": {"left_on_each_nm2": {"N*": 7.4, "C2*": 6.3, "C*": 1.1}, "most_limiting_step": "HCN* → HCN(g), in the dose and purge of NH3. Its barrier on the bare face is 3.05 eV. Made ten times faster both ways, it raises the growth a few cycles later from 0.12 to 0.35, the most of 22 tried that pile up no residue. Over the last 20 of 200 more cycles the mean growth is 0.35 with that haste, and 0.12 without."}}, "RPBE": {"outcomes": {"50 to 525 °C": "no growth of Mo, with solid C favoured", "550 to 650 °C": "no growth of Mo, with solid Mo2C favoured"}, "°C": [100, 150, 200, 250, 300, 350, 400], "Mo in a cycle": [0, 0, 0, 0, 0, 0, 0], "Mo from the precursor alone, with no sink for its carbon": [0, 0, 0, 0, 0.016, 0, 0], "Mo from the precursor alone, if its residues can form solids, and its carbon graphite, with no barrier": [0, 0, 0, 0, 0.027, 0.025, 0.63], "C left in broken ligands by its first dose": [1.1, 2.2, 3.0, 3.6, 4.1, 6.4, 8.0], "at_400_°C_where_the_cycles_give_no_growth": {"left_on_each_nm2": {"N*": 5.4, "C2*": 3.6, "C*": 3.1}, "most_limiting_step": "NH3* → NH2* + H*, in the dose and purge of NH3. Its barrier on the bare face is 0.74 eV. Made ten times faster both ways, it raises the growth a few cycles later from 0.0022 to 0.012, the most of 21 tried that pile up no residue. Over the last 20 of 200 more cycles the mean growth is 0.012 with that haste, and 0.0022 without."}}, "rev-vdW-DF2, if every adsorbate crowds every other": {"50 to 350 °C": "no growth of Mo, with solid C favoured", "375 to 450 °C": "no growth of Mo, with solid C favoured; the precursor by itself deposits more if its residues can form MoC", "475 to 650 °C": "unlimited growth, with solid C favoured; the precursor by itself deposits more if its residues can form MoC"}}, "one_simulated_cycle": {"about": "Cycle 9 of rev-vdW-DF2's simulation at 450 °C, on each nm². Only the largest amounts are given.", "doses": [{"dose": "MoCp(CO)2(NO)", "gases_given_off_less_taken_up": {"CO(g)": 0.67, "H2(g)": 0.56, "MoCp(CO)2(NO)(g)": -0.22, "N2(g)": 0.17}, "left_after_its_purge": {"N*": 6.7, "C2*": 6.6, "C*": 1.1}}, {"dose": "NH3", "gases_given_off_less_taken_up": {"H2(g)": 2200, "NH3(g)": -1500, "N2(g)": 750, "HCN(g)": 0.88, "C2H2(g)": 0.0055}, "left_after_its_purge": {"N*": 6.9, "C2*": 5.8, "C*": 1.7}}]}, "simulated_window_up_to_400_°C": {"rev-vdW-DF2": "none", "r²SCAN+rVV10": "none", "optB88-vdW": "none", "RPBE": "none", "agreement": "No functional has one.", "rev-vdW-DF2, if every adsorbate crowds every other": "none"}}